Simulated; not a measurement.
{"formula": "CaAuBi2", "space_group": "I4/mmm", "property": "orbital make-up of the electronic states", "method": {"name": "r²SCAN+rVV10, with Löwdin's projections of the states", "program": "our DFT code", "known_error": "In our tests on 61 crystals, our DFT code and VASP agreed within 0.05 eV on a centre and 1 point on a share nine times in ten, but another choice of orbitals often changes a share by 10 to 60% of itself, and typically moves a centre by 0.1 eV, or by 0.3 for an early metal's d and 0.7 for a metal's p."}, "notes": ["Our DFT code projects the states on free atoms' orbitals, made orthogonal by Löwdin's method, and our own script averages over energy, so counts and shares are approximate.", "A shell's centre is the mean energy of the middle 80% of its filled states, over all its element's atoms, and its marks are the means around their 10% and 90% points. Its count includes its share of the bonds, so a formally empty shell has one too.", "Energies are from the Fermi level, and states are counted down to −12 eV, or −17 for Bi 6s and Bi 6p. A shell may have gaps between its marks, so its centre is a mean and needn't be a level. Weight in a distant band can pull a mark far out, and the centre too.", "Densities of states are of both spins, and are converged to about 5%, except beside narrow peaks and in dips. Those at the Fermi level are averaged over about 0.1 eV, so beside a steep edge they take in its tail.", "The rest of the states lies in shells that aren't named, such as most elements' outer s, or in no orbital, as between the atoms. Most metals' empty p shells aren't projected on, so their neighbours' counts and shares take in part of that weight.", "The empty d shell of Ca is projected on for the shares, and not for the counts.", "The d shell of Ca is wide enough to take in part of the neighbours' states, so its weight at the Fermi level can be too high.", "These states are calculated without spin–orbit coupling, which would split Au 5d and Bi 6p."], "values": {"filled_shells": {"Au 5d": {"electrons_per_atom": 9.8, "centre_eV": -4.62, "lower_mark_eV": -5.5, "upper_mark_eV": -3.2}, "Bi 6s": {"electrons_per_atom": 1.9, "centre_eV": -11.01, "lower_mark_eV": -12.2, "upper_mark_eV": -6.0}, "Bi 6p": {"electrons_per_atom": 3.7, "centre_eV": -2.72, "lower_mark_eV": -5.9, "upper_mark_eV": -0.5}}, "states_at_the_fermi_level_per_eV_per_atom": 0.47, "mean_states_per_eV_per_atom_in_ranges_from_the_fermi_level": {"−1.5 to 0 eV": 0.48, "−0.3 to 0 eV": 0.48, "0 to 0.3 eV": 0.44, "0 to 1.5 eV": 0.32}, "shares_at_the_fermi_level_percent": {"Bi 6p": 66, "Ca 3d": 15, "Au 5d": 6, "Bi 6s": 3, "the rest": 9}, "states_at_the_fermi_level_per_eV_per_atom_of_its_element": {"Ca 3d": 0.29, "Au 5d": 0.12, "Bi 6s": 0.03, "Bi 6p": 0.62}}, "structure": {"cell": {"a": 4.651, "c": 19.431}, "sites": [["Ca", "4e", 0, 0, 0.1353], ["Au", "4d", 0, 0.5, 0.25], ["Bi", "4c", 0, 0.5, 0], ["Bi", "4e", 0, 0, 0.345]], "relaxed_in": "r²SCAN+rVV10", "starting_structure": "a calculated one from the Alexandria database"}, "ground_state": {"method": "r²SCAN+rVV10", "program": "our DFT code", "energy_above_hull_meV_per_atom": 100, "magnetic_order": "none"}, "notes_on_the_results": {"notes": ["Within 1.5 eV of the Fermi level the density of states, per eV and atom and averaged over about 0.1 eV, is highest (0.55) at −1.15 eV. Within 1.5 eV of the Fermi level it is lowest (0.12) at +1.30 eV.", "The remaining notes are on the crystal's structure and ground state.", "Spin–orbit coupling takes the ground state's density of states at the Fermi level from 0.47 to 0.33 per eV per atom."]}, "run_times": {"this_property": ["Our DFT code, r²SCAN+rVV10 single point with density of states, 2 runs (8 atoms, 8×8×8 k-mesh, 15×15×15 k-mesh for the density of states): 25 to 27 s each on 16 vCPUs (AMD EPYC).", "Of these, the runs added for the analysis of the shells (methods run: r²SCAN+rVV10) used 7.2 vCPU-minutes.", "Of these, the runs added for the analysis of the Fermi level (methods run: r²SCAN+rVV10) used 6.7 vCPU-minutes.", "A calculation may also rest on runs that weren't added for it."]}}